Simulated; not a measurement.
{"material": "Fm-3m Co(111) on I4/mcm CuAl₂(110)", "family": "joints between two conductors", "design": {"substrate": "CuAl2", "film": "Co Fm-3m", "fit": 1}, "method": "One abrupt interface between two stoichiometric slabs in vacuum, at 0 K, with the film strained to the substrate. Indices are on the axes of each space group's standard setting. Each crystal was relaxed beforehand in r²SCAN+rVV10 in VASP. The learned potential PET-MAD ranked its faces and endings, and with D3 chose the arrangement, and but for magnetic metals and some other magnets set the film's thinning and inner displacements and each slab's far face, which DFT holds as they are. r²SCAN+rVV10 in our DFT code (PAW, 480 eV, dipole correction) relaxed up to 6 Å on each side of the interface, and the same atoms of each slab alone, for up to three pairs of endings. The values are those of the pair with the highest work of separation less the cost of its two cuts, which is the potential's less what the bare slabs gain in DFT.", "check_against_measurements": {"summary": "The works were compared with published values for 30 pairs. The 6 pairs of solid elements, whose values rest on estimated surface energies, were 0.27 J/m² off (root mean square), but the 24 of a metal on a carbide, nitride or boride, mostly measured as liquid drops and then raised by 28% (the median by which the solid metals' calculated surface energies exceed their liquids' measured surface tensions), were 1.3 J/m² too high on average, and their differences hardly beat predicting none (1.15 against 1.26 J/m²). The work functions of 41 faces, nearly all of elements, were 0.31 eV off, and 0.11 eV too low on average. Works between other compounds, and the distance, are unchecked. About a fifth of the library was added after this comparison: most of its magnets, ordered alloys and semimetals, every crystal of over 24 atoms, and those with Pr, Nd or a noble gas.", "properties": {"work of separation": {"bar": "missed, with an error in a change of 1.18 J/m², against a bar of 0.45 and 1.44 for predicting no change", "least_change_taken_as_resolved": "1.45 J/m²"}, "contact potential": {"bar": "missed, with an error in a change of 0.41 eV, against a bar of 0.30 and 0.82 for predicting no change", "least_change_taken_as_resolved": "0.45 eV"}}}, "warnings": ["Nothing tests how far the two crystals would react in time, or whether this interface could be grown. Other faces, endings or oxygen contents can give very different values."], "substrate": {"formula": "CuAl2", "space_group": "I4/mcm", "lattice_lengths_A": [5.99, 5.99, 4.791], "face": "(110)", "cells_in_the_ending": 1, "outer_planes_before_relaxing": "Al₂, Al at 1.3 Å, Cu₂ at 2.1 Å, Al at 2.9 Å", "on_the_relaxed_bare_face": "each element's outermost atom lies at a depth of 0.0 Å for Al and 2.1 Å for Cu", "bare_work_function_eV": 4.51}, "film": {"formula": "Co", "space_group": "Fm-3m", "lattice_lengths_A": [3.502, 3.502, 3.502], "face": "(111)", "cells_in_the_ending": 1, "outer_planes_before_relaxing": "Co, Co at 2.0 Å", "note": "The lattice lengths are the unstrained crystal's, and the bare levels the strained film's.", "bare_work_function_eV": 5.3}, "fit": "4 cells of Co(111) on 1 of CuAl₂(110), with [1-10] along [001], in 20.3 Å² and 42 atoms; the film is strained by −1.3% and −3.3% in the plane and +2.5% along its normal", "values": {"work_of_separation_J_per_m2": 3.76, "shortest_distance_across_A": 2.42, "contact_potential_eV": 0.79}, "standard_errors": {}, "definitions": {"work_of_separation_J_per_m2": "The energy to part the interface into two relaxed slabs, with the film still strained.", "shortest_distance_across_A": "The shortest distance between an atom of the substrate and one of the film.", "contact_potential_eV": "The film's work function less the substrate's, on the bare faces that join."}, "search": ["the learned potential PET-MAD, with D3's dispersion, relaxed 32 placings of 2 pairs of endings, and has a work of separation of 4.76 J/m² for this one", "CuAl₂ ends, before relaxing and in one cell of its face, in Al₂, Al at 1.3 Å, Cu₂ at 2.1 Å, Al at 2.9 Å", "the potential has no spin, and was given Ni in place of Co", "in the search, ferromagnetic Co kept its bulk's structure throughout"], "other_endings": ["in the same DFT with CuAl₂ ending in Al, Cu₂ at 0.8 Å, Al at 1.5 Å, Al₂ at 2.9 Å, which ranks 0.31 J/m² behind: contact potential +0.85 eV and work of separation 3.44 J/m², with a bare work function of 4.46 eV for CuAl₂ and Co–Al nearest across (its joined cell's furthest atom, of Al, moved 0.56 Å)"], "bonding": "shortest distance across 2.42 Å (Co–Al, the film's atom first); contacts within 1.17 times their covalent radii and 0.7 Å of both atoms' shortest: Co–Al 34.5 per nm² at 2.42–2.78 Å", "structure": {"cell_A": [[4.791, 0.0, 0.0], [2.396, 4.236, 0.0], [0.0, 0.0, 38.4]], "symbols": "Al Cu Cu Al Al Al Al Cu Cu Al Al Al Al Cu Cu Al Al Al Co Co Co Co Co Co Co Co Co Co Co Co Co Co Co Co Co Co Co Co Co Co Co Co", "substrate_atoms": 18, "positions_from_the_learned_potential_A": [[4.79, 2.12, 7.67], [1.2, 0.0, 8.1], [3.59, 0.0, 8.1], [2.4, 2.12, 8.81], [4.79, 3.49, 10.21], [4.79, 0.75, 10.21], [2.4, 2.12, 11.54], [3.59, 0.0, 12.29], [1.2, 0.0, 12.29], [4.79, 2.12, 13.06], [2.39, 3.46, 14.38], [2.39, 0.78, 14.38], [4.78, 2.12, 15.78], [3.59, 4.23, 16.46], [5.98, 4.23, 16.46], [2.39, 2.12, 17.55], [4.78, 3.5, 18.5], [4.78, 0.73, 18.5], [2.39, 0.7, 30.73], [3.59, 1.41, 28.66], [2.39, 2.11, 26.59], [2.39, 0.7, 24.52], [3.59, 1.41, 22.44], [2.39, 2.11, 20.37], [4.78, 0.7, 30.73], [1.19, 1.41, 28.66], [4.78, 2.11, 26.59], [4.78, 0.7, 24.52], [1.19, 1.41, 22.44], [4.78, 2.11, 20.37], [3.59, 2.82, 30.73], [4.78, 3.53, 28.66], [3.59, 4.23, 26.59], [3.59, 2.82, 24.52], [4.78, 3.53, 22.44], [3.59, 4.23, 20.37], [5.98, 2.82, 30.73], [2.39, 3.53, 28.66], [5.98, 4.23, 26.59], [5.98, 2.82, 24.52], [2.39, 3.53, 22.44], [5.98, 4.23, 20.37]], "relaxed_positions_A": [[4.79, 2.12, 7.67], [1.2, 0.0, 8.1], [3.59, 0.0, 8.1], [2.4, 2.12, 8.81], [4.79, 3.49, 10.21], [4.79, 0.75, 10.21], [2.4, 2.12, 11.54], [3.59, 0.0, 12.29], [1.2, 0.0, 12.29], [4.79, 2.12, 13.06], [2.4, 3.46, 14.37], [2.39, 0.78, 14.37], [4.78, 2.13, 15.77], [3.58, 4.24, 16.45], [5.98, 4.24, 16.45], [2.39, 2.13, 17.42], [4.78, 3.5, 18.49], [4.78, 0.74, 18.5], [2.39, 0.65, 30.69], [3.59, 1.36, 28.62], [2.39, 2.07, 26.55], [2.39, 0.68, 24.51], [3.58, 1.41, 22.46], [2.39, 2.15, 20.21], [4.79, 0.65, 30.69], [1.19, 1.36, 28.62], [4.79, 2.07, 26.55], [4.78, 0.68, 24.49], [1.2, 1.41, 22.46], [4.78, 2.14, 20.49], [3.59, 2.77, 30.69], [4.79, 3.48, 28.62], [3.59, 4.18, 26.55], [3.59, 2.8, 24.52], [4.78, 3.52, 22.49], [3.59, 4.25, 20.51], [5.99, 2.77, 30.69], [2.39, 3.48, 28.62], [5.99, 4.18, 26.55], [5.98, 2.8, 24.52], [2.39, 3.5, 22.47], [5.98, 4.26, 20.51]], "largest_force_eV_per_A": 0.029}, "run_times": ["structure search with the learned potential PET-MAD and D3 (42 atoms): 89 s on 16 vCPUs (AMD EPYC).", "r²SCAN+rVV10 relaxation of a slab in our DFT code, 5 runs (18 to 42 atoms): 25 to 236 s each on 16 vCPUs (AMD EPYC, Intel Xeon).", "r²SCAN+rVV10 single point of a slab in our DFT code, 5 runs (18 to 42 atoms): 18 to 282 s each on 16 vCPUs (AMD EPYC, Intel Xeon)."]}